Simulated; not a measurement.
{"formula": "KTl2UBr8", "space_group": "P2/m", "property": "refractive index and optical absorption", "method": {"name": "r²SCAN+rVV10 by independent particles, moved to HSE06's gap, without excitons, local fields, phonons or spin–orbit coupling", "program": "dft", "known_error": "We have no test on magnets, and in our tests on 54 other crystals with direct gaps over 1.2 eV, it missed the refractive index measured below the gap by 3% on average."}, "notes": ["In a magnet one shift for all transitions is crude, and those within an ion's own shell, which colour many such crystals, are missing. With Tl and uranium, spin–orbit coupling could lower the edge by anything from almost nothing to about 1.2 eV, and no value from this spectrum is corrected for that. If p, d or f levels of Tl and uranium form a band edge, spin–orbit coupling mixes them, which can brighten a weak or forbidden transition, though not one that parity forbids. r²SCAN+rVV10 misplaces the f levels of uranium, so the transitions from or to them are unreliable.", "Spin–orbit coupling, which is left out, splits a partly filled f shell, and may change the gap and this spectrum markedly.", "The onsets share the error of HSE06's gap. We have no test on such magnets, and in our tests on four magnetic dioxides of actinides HSE06 missed the measured gap by 0.3 eV on average.", "The remaining notes are on the crystal's structure and ground state.", "A partly filled 5f shell has several states in r²SCAN, and a calculation can end in one that is up to 0.1 eV per atom above the lowest, with another gap and another ranking of the magnetic orders.", "The ground state's moments on uranium are the spins alone, without the orbital moments that spin–orbit coupling brings. The real moments on uranium, and their order, may be quite different, or they may vanish.", "r²SCAN puts the filled 5f levels of uranium too high and the empty ones too low, so the real gap may be much wider than r²SCAN's, as it was by 1.5 to 2 eV in our tests of three dioxides.", "With spin–orbit coupling a gap in r²SCAN+rVV10 is usually too narrow, so it needn't be nearer the real one than the gap without.", "r²SCAN+rVV10 can choose the wrong magnetic order, or give one to a crystal that really has none."], "caution": "The crystal's structure or ground state is in some doubt; see the notes after the results.", "values": {"refractive_index_at_long_wavelengths": 2.03, "electronic_permittivity": 4.12, "refractive_index_at_589_nm": 2.22, "refractive_index_at_589_nm_by_polarisation": {"at 16° from a": 2.16, "along b": 2.23, "at 19° from c": 2.28}, "birefringence_at_long_wavelengths": 0.129, "birefringence_at_589_nm": 0.114, "abbe_number": null, "onset_of_direct_absorption_at_1_per_μm_eV": 1.61, "onset_above_band_gap_eV": 0.1, "onset_of_direct_absorption_at_10_per_μm_eV": 2.19, "direct_absorption_at_589_nm_per_μm": 9.1, "efficiency_of_an_ideal_solar_cell_0.5_μm_thick_by_direct_absorption_percent": 28.3}, "structure": {"cell": {"a": 6.447, "b": 9.205, "c": 7.939, "beta": 87.72}, "sites": [["K", "1a", 0, 0, 0], ["Tl", "2l", 0.5, 0.2409, 0.5], ["U", "1b", 0, 0.5, 0], ["Br", "2m", 0.2963, 0, 0.3091], ["Br", "2n", 0.193, 0.5, 0.2925], ["Br", "4o", 0.2604, 0.2927, 0.878]], "relaxed_in": "r²SCAN+rVV10", "starting_structure": "a calculated one from the Alexandria database"}, "ground_state": {"method": "r²SCAN+rVV10", "program": "dft", "energy_above_hull_meV_per_atom": 66, "magnetic_order": "antiferromagnetic", "kind_of_order_is_decided_in_this_method": false}, "notes_on_the_results": {"notes": ["Every transition is moved up by 0.64 eV, which makes the least direct gap 1.54 eV, as in HSE06. The band gap in HSE06 is 1.51 eV, and without phonons nothing is absorbed between the two.", "The transition across r²SCAN+rVV10's least direct gap is weak: its Kane energy 2|p|²/m is 0.02 eV, as a mean over polarisations. That is summed over the 2 transitions within about 0.03 eV of the lowest. No transition at that point up to 3.0 eV higher has a mean Kane energy of 1 eV.", "The polarisations' onsets lie close together: their spread, from where one reaches 1 per μm to where all do, is 0.05 eV.", "Up to 9 eV, the mean ε₂, smoothed by 0.1 eV, has peaks of 1.7 at 2.2 eV, 1.9 at 3.2 eV, 3.1 at 5.3 eV and 5.1 at 6.9 eV.", "Light of 589 nm lies above the direct gap, so the index there is the real part of a complex one, which we haven't tested and which can change fast with the wavelength. The mean index doesn't rise from 656 nm to 486, where it is 2.06 and 1.99, so it has no Abbe number.", "Sunlight (AM1.5G) offers 28.5 mA/cm² above the band gap of 1.51 eV, of which a film 500 nm thick on a mirror, with no reflection at its front, absorbs 25.4. With only the radiative loss of a perfect absorber with that gap, a film's efficiency would be 28.3%.", "The remaining notes are on the crystal's structure and ground state.", "The magnetic order is undecided, since the lowest states are too close to rank with confidence.", "The gap depends on the order: in r²SCAN+rVV10 and on the same k-points, another state, with a net moment of 1.0 μB per formula unit, has a gap that is 0.10 eV narrower."]}, "run_times": {"this_property": ["HSE06 single point with band energies, 2 runs (24 atoms, 8 k-points, bands at 4 k-points, spin-polarised): 9.7 to 10 min each on 32 vCPUs (Intel Xeon).", "PBEsol+U single point, 2 runs (24 atoms, 4 k-points, spin-polarised): 34 s to 3.9 min each on 4 vCPUs (Intel Xeon).", "PBEsol+U search for the lowest filling of the orbitals (24 atoms, 4 k-points, spin-polarised, light settings): 9.8 min on 4 vCPUs (Intel Xeon).", "r²SCAN+rVV10 single point with independent-particle optics, 2 runs (24 atoms, 48 k-points, spin-polarised): 85 s (1 k-point for the optics, 66 empty bands) and 51 min (181 empty bands, k·p interpolation between the k-points) on 16 vCPUs (Intel Xeon).", "Together these used 26 vCPU-hours."]}}